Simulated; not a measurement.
{"formula": "Ti5Rh4Ir", "space_group": "P4/mmm", "property": "electric field gradients and quadrupole couplings", "method": {"name": "r²SCAN", "program": "dft", "known_error": "These runs use the DFT code's usual PAW data, as the ground state did."}, "notes": ["The gradients are for atoms at rest. Vzz is the tensor's principal value of largest size. A coupling is the size of eQVzz/h, for the isotope's tabulated quadrupole moment Q (Stone, IAEA, INDC(NDS)-0833, 2021). A site's number counts its element's sites in the structure's order.", "Spin–orbit coupling is left out, which can move the gradients at and beside Ir. In our tests it moved some heavy elements' by next to nothing, and Bi's in Bi₂Se₃ by over half.", "The gradients are those of the magnetic state, whose order, uneven filling of the orbitals or slight distortion can give a site a gradient or an asymmetry that the structure's symmetry forbids. Where it makes a site's atoms differ, the largest is given. An NQR line leaves out the hyperfine field of that order, which would split it."], "caution": "Some of these results are doubtful; see the notes after them.", "structure": {"cell": {"a": 2.941, "c": 17.082}, "sites": [["Ti", "1a", 0, 0, 0], ["Ti", "2g", 0, 0, 0.1995], ["Ti", "2g", 0, 0, 0.3995], ["Rh", "2h", 0.5, 0.5, 0.095], ["Rh", "2h", 0.5, 0.5, 0.3028], ["Ir", "1d", 0.5, 0.5, 0.5]], "relaxed_in": "r²SCAN", "starting_structure": "a calculated one from the Alexandria database"}, "values": {"sites": {"Ti1": {"Vzz_1e21_V_per_m2": 0.15, "asymmetry": 0.0, "isotope": "49Ti", "quadrupole_coupling_size_MHz": 0.867, "highest_NQR_line_MHz": 0.186}, "Ti2": {"Vzz_1e21_V_per_m2": -0.71, "asymmetry": 0.0, "isotope": "49Ti", "quadrupole_coupling_size_MHz": 4.25, "highest_NQR_line_MHz": 0.91}, "Ti3": {"Vzz_1e21_V_per_m2": 0.04, "asymmetry": 0.0, "isotope": "49Ti", "quadrupole_coupling_size_MHz": 0.249, "highest_NQR_line_MHz": 0.053}, "Rh1": {"Vzz_1e21_V_per_m2": 2.43, "asymmetry": 0.0}, "Rh2": {"Vzz_1e21_V_per_m2": 4.94, "asymmetry": 0.0}, "Ir": {"Vzz_1e21_V_per_m2": -1.68, "asymmetry": 0.0, "Vzz_axis": "along c", "isotope": "191Ir", "quadrupole_coupling_size_MHz": 33.2, "highest_NQR_line_MHz": 16.6}}}, "ground_state": {"method": "r²SCAN", "program": "dft", "energy_above_hull_meV_per_atom": 24, "magnetic_order": "ferromagnetic", "kind_of_order_is_decided_in_this_method": false}, "notes_on_the_results": {"notes": ["By Löwdin's projections in the DFT code, Ir's d orbitals hold 7.98 electrons, and dxy + dx²−y² − (dxz + dyz)/2 − dz² is −0.07, with z along the axis of Vzz. These counts move charge from anions to cations, so they compare only between sites with like neighbours, and to about 0.03 electron. A positive imbalance makes Vzz more positive, but uneven p orbitals, which aren't counted, often outweigh it.", "The gradient at Ir is less sure than the known error says.", "At Ti1, Ti2, Ti3, Rh1 and Rh2, a coarser mesh of k-points may change the gradient by up to a quarter, or by 0.04 × 10²¹ V/m² where it is small.", "The remaining notes are on the crystal's structure and ground state.", "The magnetic order is undecided, since the lowest states are too close to rank with confidence. DFT often gives a metal weak moments that the real one lacks, so this one's may not be real."]}, "run_times": {"this_property": ["r²SCAN single point with electric field gradients (10 atoms, 2,646 k-points, spin-polarised): 55 s on 16 vCPUs (Intel Xeon).", "r²SCAN single point with electric field gradients on a coarser k-mesh as a check (10 atoms, 1,350 k-points, spin-polarised): 3.4 min on 4 vCPUs (Intel Xeon).", "r²SCAN single point (10 atoms, 576 k-points, spin-polarised): 2.4 min on 4 vCPUs (AMD EPYC).", "Together these used 38 vCPU-minutes."]}}